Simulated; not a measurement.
{"formula": "Ba2Pd6ZnGe", "space_group": "C2/m", "property": "electric field gradients and quadrupole couplings", "method": {"name": "r²SCAN", "program": "our DFT code", "known_error": "In our tests on 74 crystals, 83 quadrupole couplings of various elements lay typically 10% from the measured ones, and within 25% four times in five, though small ones can be far off."}, "notes": ["The gradients are for atoms at rest. Vzz is the tensor's principal value of largest size. A coupling is the size of eQVzz/h, for the isotope's tabulated quadrupole moment Q (Stone, IAEA, INDC(NDS)-0833, 2021). A site's number counts its element's sites in the structure's order."], "caution": "Some of these results are doubtful; see the notes after them.", "structure": {"cell": {"a": 12.228, "b": 5.687, "c": 8.254, "beta": 130.84}, "sites": [["Ba", "4i", 0.2579, 0, 0.806], ["Pd", "4i", 0.249, 0, 0.3813], ["Pd", "8j", 0.0233, 0.2429, 0.2839], ["Zn", "2a", 0, 0, 0], ["Ge", "2d", 0, 0.5, 0.5]], "relaxed_in": "r²SCAN", "starting_structure": "a calculated one from the Alexandria database"}, "values": {"sites": {"Ba": {"Vzz_1e21_V_per_m2": 1.85, "asymmetry": 0.88, "isotope": "137Ba", "quadrupole_coupling_size_MHz": 10.5, "highest_NQR_line_MHz": 5.91}, "Pd1": {"Vzz_1e21_V_per_m2": -10.0, "asymmetry": 0.27, "isotope": "105Pd", "quadrupole_coupling_size_MHz": 160, "highest_NQR_line_MHz": 47.3}, "Pd2": {"Vzz_1e21_V_per_m2": -11.7, "asymmetry": 0.3, "isotope": "105Pd", "quadrupole_coupling_size_MHz": 186, "highest_NQR_line_MHz": 54.9}, "Zn": {"Vzz_1e21_V_per_m2": -10.6, "asymmetry": 0.23, "Vzz_axis": "at 37° to its shortest bond (to Pd)", "isotope": "67Zn", "quadrupole_coupling_size_MHz": 31.3, "highest_NQR_line_MHz": 9.28}, "Ge": {"Vzz_1e21_V_per_m2": -13.0, "asymmetry": 0.07, "isotope": "73Ge", "quadrupole_coupling_size_MHz": 61.7, "highest_NQR_line_MHz": 10.3}}}, "ground_state": {"method": "r²SCAN", "program": "our DFT code", "energy_above_hull_meV_per_atom": 58, "magnetic_order": "none"}, "notes_on_the_results": {"notes": ["The gradient at Pd1 and Pd2 is what is left of large parts that cancel. In our repeats of gradients over 0.3 × 10²¹ V/m² that passed our other checks, our DFT code's and VASP's sizes differed by over a quarter at 3 of 36 sites of Pd and 12 of 55 of Pt.", "At Ba, Pd1, Pd2 and Ge, a coarser mesh of k-points may change the gradient by up to a quarter, or by 0.04 × 10²¹ V/m² where it is small.", "Where the asymmetry is near 1, Vzz's sign and axis say little."]}, "run_times": {"this_property": ["Our DFT code, r²SCAN single point with electric field gradients, 2 runs (10 atoms): 35 s (900 k-points) and 38 s (2,025 k-points) on 16 vCPUs."]}}